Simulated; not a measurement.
{"fragment": "SiCl2", "formula": "SiCl2", "face": "Ti₅Si₃(0001)", "about": "Part of a network of reactions for the thermal atomic layer deposition of Ti5Si3 on itself. The slab was cut from the crystal at rev-vdW-DF2's lattice (a = 7.444, c = 5.105 Å), and is 7.7 Å thick, with its lowest 53% of atoms held and Si and Ti outermost. In rev-vdW-DF2 it had the lowest surface energy of 13 endings of 3 low-index faces that aren't polar, each in its smallest cell, at chemical potentials midway between those of the film's equilibria with its two neighbouring solids. It's a magnet in rev-vdW-DF2, with up to 0.3 μB on an atom, and the learned potentials that proposed its structures take no spin. In rev-vdW-DF2's tests of this slab with Cl, CO and an adatom, a finer k-mesh than the energies' moved an energy of adsorption by up to 0.005 eV (0.2%), and more held layers by 0.08 eV (3.8%), where the percentages are of those energies' mean size. The moments lie in the slab's held underside, and the calculated crystal has none. They vary by a few μB a cell with the method and the k-mesh, at little cost in energy. r²SCAN+rVV10 would make the clean slab a stronger magnet, and 10 meV an atom lower than without spin, but that state isn't used.", "method": "Plane-wave PAW DFT. rev-vdW-DF2 made the structures and vibrations, from starts that learned potentials proposed, and r²SCAN+rVV10, optB88-vdW and RPBE are single points on those structures. optB88-vdW is close kin to rev-vdW-DF2, so their agreement shows little, and RPBE has no dispersion, so it binds large fragments too weakly. A star marks what is adsorbed. Each fragment is alone in its cell on a clean face, where a film that grows is crowded and rough. Energies are electronic, with no zero-point energy unless they say so. The slab is Ti54Si36, with its lowest 48 atoms held, in a cell of 1.44 nm² by 22.5 Å, with a dipole correction. Its k-mesh is 2×2 shifted for structures and 3×3 shifted for energies, which are extrapolated from a Gaussian smearing of 0.2 eV. Each energy had a search for lower electronic states. rev-vdW-DF2's also tested for a magnet, and the other methods have spin only where it found one. Free molecules and solids were relaxed in rev-vdW-DF2 too, in cells and meshes of their own, and each method has one cutoff for them and the slab. Atoms count as bonded within 1.22 times the sum of their covalent radii plus 0.1 Å, and hollows of different stacking aren't told apart. Wavenumbers are with the slab held still, so by the reduced mass the stretch of a bond to one of its atoms is too low, by up to about half where that atom is much the lighter.", "search": "The learned potential PET-MAD relaxed 112 starts, which were made by docking it at random sites. It then tried 64 changes to the lowest. Another learned potential relaxed 144 more starts. DFT relaxed 2 of the proposed structures.", "known_errors": ["Against 9 binding energies of H, O and small molecules on Ru, Rh and Ir, derived from measurements, the mean absolute error was 0.33 eV (29% of the mean size) in rev-vdW-DF2, 0.49 (43%) in r²SCAN+rVV10, 0.33 (29%) in optB88-vdW and 0.29 (25%) in RPBE. In rev-vdW-DF2, all of them were too strong. RPBE's error is mostly that of NH₃ and two alkanes, which it binds too weakly or not at all. In rev-vdW-DF2, 7 differences between them of over 0.2 eV (0.61 on average) were 25% off, and 100% had the right sign. So rev-vdW-DF2 missed our pass mark (0.2 eV and 25%, with differences under 50% off and 85% right in sign). Trends between faces are barely tested. No measured case had a halogen, a precursor or a large ligand, or was on Mo or a compound.", "A random 75 early fragments were searched again, about three times as hard and from another seed. In rev-vdW-DF2 that found a state over 0.1 eV lower (3% of a mean formation energy) in 6 of them, by at most 0.8 eV. The larger ones among them had had about 50 to 65 starts on PET-MAD, where later ones have 112."], "first_starts_that_became_something_else_on_PET-MAD": {"2 Cl* + Si*": 35, "SiCl* + Cl*": 13}, "adsorption_energy_eV": {"reaction": "SiCl2(g) → SiCl2*", "rev-vdW-DF2": -3.59, "r²SCAN+rVV10": -3.9, "optB88-vdW": -3.53, "RPBE": -2.58, "range": "1.32 eV, 39% of their mean size (0.37 eV without RPBE)", "signs": "agree"}, "formation_energy_eV": {"reaction": "2 HCl(g) + SiH4(g) → SiCl2* + 3 H2(g)", "rev-vdW-DF2": -3.79, "r²SCAN+rVV10": -3.82, "optB88-vdW": -3.78, "RPBE": -2.66, "range": "1.16 eV, 33% of their mean size (0.04 eV without RPBE)", "signs": "agree"}, "desorption": {"about": "Whole, by detailed balance with an ideal gas, assuming that every collision sticks with no barrier, on 15 sites a nm². It may react sooner. The adsorbate's atoms vibrate harmonically on a rigid slab, with imaginary modes and those under 50 cm⁻¹ raised to that, which understates the entropy of what is loosely bound.", "°C": [200, 300, 400], "rev-vdW-DF2_zero_point_change_on_adsorbing_eV": 0.04, "free_energy_of_adsorption_at_10_Pa_eV": {"rev-vdW-DF2": [-2.23, -1.96, -1.69], "r²SCAN+rVV10": [-2.53, -2.26, -2.0], "optB88-vdW": [-2.16, -1.89, -1.63], "RPBE": [-1.21, -0.94, -0.67]}, "log10_rate_constant_per_s": {"rev-vdW-DF2": [-19.8, -13.3, -8.8], "r²SCAN+rVV10": [-23.1, -16.0, -11.1], "optB88-vdW": [-19.1, -12.8, -8.3], "RPBE": [-9.0, -4.4, -1.2], "range": [14.1, 11.6, 9.9], "range_without_RPBE": [4.0, 3.2, 2.8]}}, "in_rev-vdW-DF2": {"bonded": "Cl to 1 Ti (×2); Si to 3 Ti", "bonds_to_the_slab_Å": {"Cl1–Ti(s)": [2.5], "Si2–Ti(s)": [2.42, 2.77, 2.77], "Cl3–Ti(s)": [2.5]}, "own_bonds_Å": {"Cl1–Si2": 2.23, "Si2–Cl3": 2.23}, "bader_charge_e": -1.0, "bader_charges_e": {"Cl1": -0.7, "Si2": 0.41, "Cl3": -0.7}, "work_function_eV": {"clean": 4.54, "with_it": 4.74}, "d_band_centre_of_the_bonded_atoms_when_clean_eV": 0.95, "moment_of_the_cell_μB": {"clean": 2.07, "with_it": 2.12}, "largest_move_of_a_slab_atom_Å": 0.16, "wavenumbers_cm-1": "87 101 123 172 179 193 212 332 392", "structure_Å": "Cl1 0.00 0.00 2.44; Si2 0.33 2.10 1.76; Cl3 -1.65 2.86 2.44; Ti(s) -0.03 0.04 -0.05; Ti(s) -1.63 2.81 -0.05; Ti(s) 1.60 2.83 -0.18"}, "doubts": ["Some of these results are doubtful; see the notes after them."], "notes_on_the_results": {"doubts": ["It has no spin in r²SCAN+rVV10, which would make the slab a stronger magnet. Its energy includes rev-vdW-DF2's change with spin less the clean slab's, of -0.01 eV.", "It had the program's warning on its electronic state: unconfirmed state.", "In DFT 1 of its 2 starts didn't stay whole, and the lowest of those became 2 Cl* + Si*, so this minimum may be a high and short-lived one, whose energy is no guide to how strongly the face binds it."]}, "run_times": ["a search for a fragment's poses with the learned potential PET-MAD (93 atoms): 842 s on 16 vCPUs (Intel Xeon).", "relaxations with a learned potential, and not DFT (93 atoms): 17 s on one shared H100.", "rev-vdW-DF2 relaxation of a slab, 3 runs (90 to 93 atoms): 360 to 1,704 s each on 16 vCPUs (AMD EPYC, Intel Xeon).", "rev-vdW-DF2 single point on a slab, with a search for lower electronic states, 5 runs (90 to 93 atoms): 70 to 2,087 s each on 16 vCPUs (AMD EPYC, Intel Xeon).", "r²SCAN+rVV10 single point on a slab, with a search for lower electronic states, 2 runs (90 to 93 atoms): 187 to 362 s each on 16 vCPUs (AMD EPYC, Intel Xeon).", "optB88-vdW single point on a slab, with a search for lower electronic states, 2 runs (90 to 93 atoms): 1,603 to 2,054 s each on 16 vCPUs (AMD EPYC, Intel Xeon).", "RPBE single point on a slab, with a search for lower electronic states, 2 runs (90 to 93 atoms): 799 to 1,836 s each on 16 vCPUs (AMD EPYC, Intel Xeon).", "rev-vdW-DF2 force constants of an adsorbate by finite differences in the DFT code (93 atoms): 746 s on 16 vCPUs (AMD EPYC)."]}